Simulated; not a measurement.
{"material": "amorphous Ge₂₉Sb₁₉Se₂₉Te₂₃", "family": "selector and phase-change alloys", "design": {"base": "Te", "second": "Ge", "second_percent": 29, "third": "Se", "third_percent": 29, "fourth": "Sb", "fourth_percent": 19}, "nominal_atomic_percent": {"Ge": 29.0, "Sb": 19.0, "Se": 29.0, "Te": 23.0}, "method": "One cell of this glass, which learned potentials quenched from the melt and DFT then relaxed. One cell's values scatter about the glass's. The melts were cooled under a load, which was chosen to bring six trial glasses near their measured densities. So fast a quench leaves more disorder than a real glass has, and the composition may really crystallise or unmix. VASP then calculated the cells in r²SCAN+rVV10 at one k-point, without spin. A cell counts as relaxed if no force is over 0.15 eV/Å. A learned potential proposes how the ions follow a strain or a field, and directions in which it slides are pinned. That can leave one cell's modulus a fifth too high. The moduli are Voigt's averages, an upper bound. Neighbours are counted within 0.4 Å of the sum of their covalent radii but not across four-membered rings, and their means are over the atoms. The mean bond length averages each kind of bond's median. The formation energy is from the elements' crystals and molecules, whose runs had their own cutoff and k-meshes, with no correction. The electrons' responses are plain r²SCAN's. The spectrum is of independent electrons on a finer mesh, with the empty bands raised by HSE06's shift. Tauc's line is fitted where α is 100,000 to 400,000 per cm. The index is at 1550 nm, from that spectrum alone. The index leaves out the defects' absorption, below the Tauc gap or under 0.25 eV in r²SCAN. A nearly gapless cell's index can be a fifth from the others'.", "check_against_measurements": {"summary": "Against measurements on chalcogenide films and glasses, this method's mean error, and its root-mean-square error in a change, were: density 3% low and 4% (32 cases, and 1 with no value); Young's modulus 14% low and 20% (32 cases); index 7% high and 11% (18 cases); dielectric constant κ 4% high and 24% (8 cases, and 2 with no value); Tauc gap 22% low and 29% (27 cases). Over amorphous materials of all sorts, they were 1% high and 2% for 50 bond lengths, and 1% high and 13% for 53 coordination numbers. Between like materials the Tauc gap did no better than predicting no change. There were too few cases to judge dielectric constant κ. No formation energy or thermal conductivity was compared.", "properties": {"density": {"bar": "met", "least_change_taken_as_resolved": "10%"}, "Young's modulus": {"bar": "missed, with an error in a change of 20%, against a bar of 13% and 44% for predicting no change", "least_change_taken_as_resolved": "22%"}, "refractive index": {"bar": "missed, with an error in a change of 11%, against a bar of 3.5% and 22% for predicting no change", "least_change_taken_as_resolved": "13%"}, "mean bond length": {"bar": "missed, with an error in a change of 2.7% among films, against a bar of 2% and 22% for predicting no change", "least_change_taken_as_resolved": "4%"}, "mean coordination number": {"bar": "missed, with an error in a change of 13% (15% among films), against a bar of 10% and 69% for predicting no change", "least_change_taken_as_resolved": "17%"}}, "failed": {"Tauc gap, between like materials": "an error in a change of 29%, against a bar of 9% and 24% for predicting no change"}}, "atoms_in_the_cell": {"Ge": 28, "Sb": 18, "Se": 28, "Te": 22}, "density_g_per_cm3": 5.373, "youngs_modulus_gpa": 29.214, "mean_coordination": 2.875, "mean_bond_length_angstrom": 2.663, "formation_energy_ev_per_atom": -0.059, "static_dielectric_constant": 31.051, "refractive_index": 4.428, "tauc_gap_ev": 0.672, "bulk_modulus_gpa": 20.681, "shear_modulus_gpa": 11.551, "electronic_dielectric_constant": 15.355, "hse06_gap_between_levels_at_gamma_ev": 0.727, "failures": [], "structure_from_the_learned_potential": {"cubic_cell_side_angstrom": 14.249, "positions_angstrom": {"Ge": [[9.988, 14.086, 13.32], [7.53, 12.665, 0.946], [5.165, 10.514, 13.445], [12.225, 2.837, 11.473], [2.129, 7.999, 0.947], [10.216, 10.317, 8.605], [0.175, 6.352, 4.268], [5.595, 3.65, 10.282], [1.737, 0.419, 2.392], [12.802, 12.523, 8.393], [4.42, 5.684, 6.815], [7.017, 13.585, 4.352], [1.019, 11.307, 13.66], [12.728, 13.785, 6.157], [2.224, 9.993, 11.878], [12.817, 6.886, 0.958], [1.671, 9.998, 3.364], [6.462, 1.655, 3.43], [11.727, 1.22, 2.635], [5.542, 7.487, 10.385], [10.448, 6.464, 3.913], [7.307, 7.027, 6.119], [5.397, 3.337, 6.86], [13.802, 5.808, 10.374], [7.98, 12.802, 11.618], [6.686, 1.831, 13.73], [9.387, 13.17, 5.048], [9.201, 6.639, 1.68]], "Sb": [[11.281, 5.833, 9.414], [7.594, 4.137, 3.733], [3.064, 3.538, 3.697], [13.039, 5.597, 6.76], [12.935, 9.627, 11.454], [14.055, 13.315, 12.203], [12.917, 11.605, 4.538], [5.962, 5.772, 14.179], [14.201, 3.148, 7.871], [4.02, 9.046, 5.608], [13.136, 3.638, 3.099], [6.798, 10.786, 7.604], [8.924, 10.388, 0.444], [7.403, 0.463, 8.364], [2.343, 0.435, 12.944], [0.87, 9.701, 9.501], [8.217, 4.059, 9.826], [14.206, 9.668, 1.227]], "Se": [[6.689, 9.395, 5.248], [7.223, 6.285, 11.992], [9.731, 7.563, 5.856], [10.564, 7.693, 0.099], [6.077, 12.124, 2.756], [5.761, 13.033, 6.333], [12.389, 7.727, 3.417], [4.792, 1.911, 8.75], [1.385, 2.015, 0.515], [6.307, 12.798, 9.743], [2.261, 4.681, 5.911], [5.083, 1.698, 1.489], [11.254, 12.079, 10.173], [8.505, 1.536, 10.577], [11.139, 4.287, 4.729], [10.91, 0.847, 5.043], [4.166, 5.475, 9.536], [1.008, 8.502, 5.171], [1.462, 5.935, 1.979], [10.4, 11.359, 3.908], [10.93, 8.374, 10.321], [4.576, 1.796, 5.114], [4.82, 3.062, 12.466], [6.201, 13.506, 13.297], [4.031, 11.451, 11.45], [3.682, 9.102, 2.381], [9.468, 12.925, 7.385], [12.061, 4.528, 0.978]], "Te": [[11.225, 11.797, 13.957], [3.661, 7.978, 12.957], [12.63, 10.151, 7.236], [14.111, 7.25, 12.494], [5.111, 5.464, 3.504], [9.087, 0.459, 1.631], [8.021, 3.44, 6.835], [0.994, 12.659, 9.541], [7.637, 10.068, 12.176], [11.724, 2.151, 8.953], [2.838, 11.678, 4.942], [7.737, 7.518, 8.76], [6.941, 7.947, 1.69], [10.589, 4.738, 12.091], [0.447, 1.167, 5.824], [13.49, 13.496, 2.222], [2.898, 12.705, 0.691], [8.33, 4.251, 0.816], [0.96, 6.706, 8.406], [0.452, 3.623, 11.485], [12.239, 1.283, 13.59], [4.194, 9.807, 8.324]]}}, "structure_relaxed_by_dft": {"cubic_cell_side_angstrom": 14.189, "positions_angstrom": {"Ge": [[9.89, 14.019, 13.37], [7.411, 12.596, 0.976], [5.107, 10.44, 13.384], [12.082, 2.755, 11.359], [2.203, 8.011, 1.001], [10.21, 10.149, 8.334], [0.44, 6.261, 4.159], [5.554, 3.589, 10.425], [1.724, 0.327, 2.361], [12.703, 12.449, 8.268], [4.301, 5.716, 6.435], [6.911, 13.433, 4.412], [0.932, 11.169, 13.529], [12.618, 13.771, 6.069], [2.153, 9.912, 11.724], [12.657, 7.041, 1.012], [1.707, 10.096, 3.389], [6.376, 1.545, 3.583], [11.658, 1.472, 2.544], [5.458, 7.384, 10.387], [10.4, 6.459, 3.85], [7.214, 7.175, 6.093], [5.228, 3.373, 6.9], [13.791, 5.733, 10.292], [7.971, 12.786, 11.577], [6.616, 1.778, 13.824], [9.323, 13.124, 4.965], [9.072, 6.549, 1.633]], "Sb": [[11.29, 5.711, 9.17], [7.764, 3.862, 3.95], [3.151, 3.472, 3.426], [13.026, 5.778, 6.678], [12.852, 9.568, 11.275], [13.917, 13.182, 12.086], [12.911, 11.666, 4.367], [5.873, 5.571, 14.141], [14.11, 3.24, 7.771], [4.092, 9.212, 5.588], [13.313, 3.617, 3.127], [6.867, 10.72, 7.766], [8.832, 10.339, 0.456], [7.368, 0.465, 8.331], [2.313, 0.328, 12.83], [0.839, 9.681, 9.261], [8.223, 4.047, 10.165], [14.15, 9.586, 1.274]], "Se": [[6.833, 9.577, 5.283], [7.167, 6.243, 11.997], [9.682, 7.378, 5.925], [10.457, 7.581, 0.017], [5.976, 11.984, 2.777], [5.729, 12.991, 6.468], [12.259, 7.842, 3.392], [4.761, 1.901, 8.808], [1.469, 1.961, 0.489], [6.263, 12.771, 9.759], [2.161, 4.613, 5.606], [5.007, 1.61, 1.632], [11.147, 11.92, 10.004], [8.547, 1.488, 10.648], [11.223, 4.32, 4.681], [10.828, 0.879, 5.018], [4.125, 5.358, 9.696], [1.22, 8.479, 5.163], [1.721, 5.821, 1.769], [10.385, 11.291, 3.882], [10.883, 8.261, 10.127], [4.413, 1.778, 5.145], [4.709, 2.97, 12.592], [6.126, 13.467, 13.252], [3.924, 11.495, 11.448], [3.749, 9.242, 2.343], [9.399, 12.845, 7.315], [12.214, 4.607, 1.024]], "Te": [[11.14, 11.664, 13.743], [3.597, 7.944, 12.864], [12.683, 10.068, 7.058], [13.949, 7.181, 12.399], [5.309, 5.369, 3.787], [8.918, 0.379, 1.746], [7.843, 3.5, 6.846], [0.913, 12.742, 9.403], [7.592, 10.051, 12.092], [11.594, 2.25, 8.753], [2.887, 11.818, 4.983], [7.651, 7.566, 8.737], [6.83, 7.894, 1.518], [10.503, 4.675, 12.091], [0.409, 1.233, 5.791], [13.317, 13.544, 2.095], [2.863, 12.559, 0.667], [8.29, 4.142, 0.811], [1.083, 6.759, 8.374], [0.394, 3.498, 11.43], [12.193, 1.252, 13.52], [4.187, 9.762, 8.364]]}}, "run_times": ["melt and quench on a learned NEP in LAMMPS, and an anneal on PET-MAD-S 1.6, 6 runs (96 to 104 atoms): 826 to 1,225 s each on 4 vCPUs (AMD EPYC).", "r²SCAN+rVV10 relaxation in VASP, 6 runs (96 to 104 atoms): 525 to 1,118 s each on 16 vCPUs (AMD EPYC, Intel Xeon).", "r²SCAN response to a field in VASP, 3 runs (96 to 104 atoms): 1,480 to 2,578 s each on 16 vCPUs (AMD EPYC).", "r²SCAN+rVV10 force constants in VASP, 3 runs (96 to 104 atoms): 524 to 626 s each on 16 vCPUs (AMD EPYC, Intel Xeon).", "r²SCAN+rVV10 elastic constants in VASP, 6 runs (96 to 104 atoms): 672 to 1,793 s each on 16 vCPUs (AMD EPYC, Intel Xeon).", "HSE06 levels in VASP, 4 runs (96 to 104 atoms): 167 to 242 s each on 16 vCPUs (AMD EPYC, Intel Xeon).", "r²SCAN optical spectrum in VASP, 4 runs (96 to 104 atoms): 423 to 931 s each on 16 vCPUs (AMD EPYC, Intel Xeon).", "r²SCAN response to a field in VASP, with no result: 87 s on 16 vCPUs (AMD EPYC)."]}